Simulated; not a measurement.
{"formula": "GeSiS4", "space_group": "I-4", "property": "spin–orbit splittings at the band edges", "method": {"name": "r²SCAN with spin–orbit coupling", "program": "dft", "known_error": "In our tests on 11 semiconductors with no atom heavier than tellurium, r²SCAN's split-off energies were typically 5% under the measured ones (in Carrier and Wei, arXiv:cond-mat/0403409), while its gaps are usually too narrow, and its spin splittings have had only one test against measurement (Sakano et al., arXiv:1205.3005)."}, "notes": ["The bands, and so the gap, were made self-consistent with spin–orbit coupling, with no atom moved.", "Coordinates of k are in the reciprocal axes of the conventional cell.", "The remaining notes are on the crystal's structure and ground state.", "The gap in r²SCAN is typically 20 to 30% too narrow, by our tests."], "structure": {"cell": {"a": 5.62, "c": 8.846}, "sites": [["Ge", "2a", 0, 0, 0], ["Si", "2c", 0, 0.5, 0.25], ["S", "8g", 0.2229, 0.2592, 0.1288]], "relaxed_in": "r²SCAN", "starting_structure": "a calculated one from the Alexandria database"}, "values": {"r²SCAN_gap_without_the_coupling_eV": 2.79, "r²SCAN_gap_with_the_coupling_eV": 2.79, "valence_top_at": "near k = (0.65, 0.01, 0.01)", "conduction_bottom_at": "zone-boundary point k = (0, 0, 1)", "valence_spin_splitting_meV": 13, "conduction_spin_splitting_meV": 0, "conduction_spin_splitting_coefficient_α_eV_Å": "under 0.05"}, "ground_state": {"method": "r²SCAN", "program": "dft", "energy_above_hull_meV_per_atom": 9, "magnetic_order": "none"}, "notes_on_the_results": {"notes": ["Without the coupling, neither edge is a threefold level that lies clear of the other bands, so no split-off energy is given.", "Spins at the valence edge: the band's two branches lie 13 meV apart. The edge is a valley away from the k-points at which time reversal makes them meet, so it has no Rashba coefficient. Of such points the band comes nearest to the edge at Γ, 86 meV lower, near which its branches part by 2αk, with α of 0.08 eV Å across [0 0 1] and next to nothing along it.", "Spins at the conduction edge: the band's two branches lie within 1 meV of each other. Near the zone-boundary point k = (0, 0, 1) they have no splitting that is linear in k, or one with a coefficient under 0.05 eV Å."]}, "run_times": {"this_property": ["r²SCAN+SOC single point with band energies (6 atoms, 4×4×4 k-mesh, with a search for the band edges): 30 s on 16 vCPUs (Intel Xeon)."]}}